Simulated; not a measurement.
{"formula": "SrZn3(CO3)4", "space_group": "R32", "property": "refractive index and optical absorption", "method": {"name": "r²SCAN by independent particles, moved to HSE06's gap, without excitons, local fields, phonons or spin–orbit coupling", "program": "dft", "known_error": "In our tests on 54 crystals with direct gaps over 1.2 eV, it missed the refractive index measured below the gap by 3% on average, while Abbe numbers were about a quarter too high, and absorption near the edge was often only half the measured."}, "notes": ["Local fields, which are strong in a molecule or a molecular ion, would lower the index most along its bonds, and can halve the birefringence, though they hardly changed a carbonate's.", "Coordinates of k are in the reciprocal axes of the conventional cell.", "The remaining notes are on the crystal's structure and ground state.", "The gap in r²SCAN is typically 20 to 30% too narrow, by our tests."], "structure": {"cell": {"a": 9.602, "c": 7.932}, "sites": [["Sr", "3a", 0, 0, 0], ["Zn", "9d", 0.5419, 0, 0], ["C", "3b", 0, 0, 0.5], ["C", "9e", 0.4543, 0, 0.5], ["O", "9e", 0.5895, 0, 0.5], ["O", "9e", 0.8657, 0, 0.5], ["O", "18f", 0.0096, 0.2099, 0.1882]], "relaxed_in": "r²SCAN", "starting_structure": "a calculated one from the Alexandria database"}, "values": {"refractive_index_at_long_wavelengths": 1.71, "electronic_permittivity": 2.92, "refractive_index_at_589_nm": 1.73, "refractive_index_at_589_nm_by_polarisation": {"across c": 1.79, "along c": 1.6}, "birefringence_at_long_wavelengths": 0.179, "birefringence_at_589_nm": 0.188, "abbe_number": 61, "onset_of_direct_absorption_at_1_per_μm_eV": 6.78, "onset_above_band_gap_eV": 0.81, "onset_of_direct_absorption_at_10_per_μm_eV": 7.31, "direct_absorption_at_589_nm_per_μm": 0, "efficiency_of_an_ideal_solar_cell_0.5_μm_thick_by_direct_absorption_percent": 0.0}, "ground_state": {"method": "r²SCAN", "program": "dft", "energy_above_hull_meV_per_atom": 29, "magnetic_order": "none"}, "notes_on_the_results": {"notes": ["Every transition is moved up by 1.37 eV, which makes the least direct gap 6.14 eV, as in HSE06. The band gap in HSE06 is 5.97 eV, and without phonons nothing is absorbed between the two.", "The transition across r²SCAN's least direct gap, at a point near k = (0, 0, 0.91), is forbidden or nearly so: its Kane energy 2|p|²/m is under 0.01 eV. The first transition at that point whose mean Kane energy is 1 eV or more lies 1.49 eV higher.", "Direct absorption that is under 1 per μm, but can still matter in a thick piece, begins at the least direct gap of 6.14 eV.", "Some polarisation reaches 1 per μm at 6.75 eV, and at 6.93 eV all of them do, a spread of 0.17 eV. By axis, it is first reached at 6.75 eV across c and 6.93 eV along c.", "Up to 13 eV, the mean ε₂, smoothed, has peaks of 3.5 at 8.8 eV and 2.2 at 11.1 eV.", "The onsets share the error of HSE06's gap. In our tests on crystals other than halides to which it gave 4 to 6 eV, HSE06 missed 14 measured band gaps by 0.4 eV on average, nearly always too narrow, and 28 edges of absorption by as much, either way."]}, "run_times": {"this_property": ["HSE06 single point with band energies (20 atoms, 3×3×3 k-mesh, bands at 5 k-points): 24 s on 16 vCPUs (AMD EPYC).", "r²SCAN single point with independent-particle optics, 2 runs (20 atoms, 100 k-points): 22 s (1 k-point for the optics, 39 empty bands) and 3.1 min (56 empty bands) on 4 vCPUs (AMD EPYC).", "Together these used 20 vCPU-minutes."]}}